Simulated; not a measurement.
{"reaction": "Ni(C5Me5)2 → Ni(C5Me5) + C5Me5", "what": "Loss of C5Me5 from bis(pentamethylcyclopentadienyl)nickel as a radical, in the gas", "ligands": {"C5Me5": "pentamethylcyclopentadienyl"}, "about": "Each species is calculated as one uncharged molecule in vacuum, in its lowest form found, whatever its form in a real solid, liquid or vapour. Molecules are chosen to fill series, and some have never been made.", "series": ["Loss of C5Me5 from M(C5Me5)2 as a radical, in the gas", "Loss of X from NiX2 as a radical, in the gas"], "method": {"program": "The DFT code, in Gaussian basis sets, with all electrons and scalar relativity (X2C).", "structures": "Shapes, conformers and spins were searched with the learned potential OrbMol-v2. The lowest few of each spin were then relaxed in PBE0-D3(BJ), which also gave the harmonic vibrations. That used x2c-TZVPPall on C and H, and the energies' basis on other atoms.", "energies": "Single points on those structures, each with a search for lower electronic states, in x2c-TZVPPall (quadruple zeta from K on) with added diffuse functions, and with no counterpoise correction. Open shells are unrestricted, and so is a singlet where that lowers it. Each species has the spin that is lowest in ωB97M-V, which is the main method. ωB97M(2) is a double hybrid. Its second-order term can fail badly for a partly filled d shell, above all in the first row.", "thermal_terms": "An ideal gas at 1 bar, of rigid rotors with PBE0-D3(BJ)'s unscaled harmonic vibrations. The entropy of modes under about 100 cm⁻¹ is damped by Grimme's formula. Only one conformer counts, so entropies and free energies of floppy molecules are rough. All the methods share these terms, and the spin–orbit shift.", "charges_and_bond_orders": "Intrinsic charges and spin populations come from the DFT code's own form of intrinsic atomic orbitals, and bond orders are Wiberg–Mayer indices in similar orbitals.", "spin_orbit_coupling": "Only degenerate radicals' first-order lowering is counted, from their PBE0 orbitals, or for a free atom from the DFT code's built-in PBE atom."}, "check_against_measurements": "This reaction counts as unchecked, as the check had too few cases like it. On 30 measured transition metals' bond enthalpies (nearly all to F, Cl or methyl, and none of them to Zr or Hf), ωB97M-V is off by a mean of 18 kJ/mol (4.8%), and passes the marks that were set beforehand.", "check_of_the_search": "Of 139 random reactions that were searched again, with 2.5 times the effort and other random starts, 0 of 263 species and 2 of 32 saddles came out over 4 kJ/mol lower. The largest fall in a barrier was 41 kJ/mol (13%). The reaction enthalpies moved by a mean of 0.1 kJ/mol (0.04%). That leaves out 1 whose repeat hadn't ended.", "doubts": ["Some of these results are doubtful; see the notes after them."], "products_less_reactants": {"enthalpy_at_298_K_kJ_per_mol": {"ωB97M-V": 350.1, "PBE0-D3(BJ)": 352.0, "r²SCAN-D4": 369.5, "ωB97M(2)": 383.9}, "agreement": "The 4 values agree on its sign. They span 34 kJ/mol, or 10% of ωB97M-V's.", "its_parts_kJ_per_mol": {"ωB97M-V electronic energy": 367.1, "spin–orbit shift": -3.4, "PBE0-D3(BJ) zero-point energy": -15.8, "heating to 298 K": 2.2}, "PBE0-D3(BJ)_entropy_at_298_K_J_per_mol_K": 213, "ωB97M-V_Gibbs_energy_at_1_bar_kJ_per_mol": {"298 K": 287, "500 K": 241, "700 K": 196}, "D3(BJ)_dispersion's_part_of_PBE0's_value_kJ_per_mol": 44.1}, "the_broken_bond_in_PBE0-D3(BJ)": {"ligand": "C5Me5", "binds": "by 5 of its 5 possible donor atoms", "distances_Å": {"Ni–C": [2.169, 2.169, 2.169, 2.17, 2.17]}, "sum_of_those_bonds'_orders": 0.85, "ligand's_intrinsic_charge_e": -0.56, "ligand's_Bader_charge_e": -0.4, "electronic_energy_to_part_the_unrelaxed_fragments_kJ_per_mol": 401, "their_relaxation_afterwards_kJ_per_mol": {"the rest": -8, "the ligand": -24}}, "ceilings_on_the_rate": {"method": "A rough ceiling, as no path was searched: the equilibrium constant, times the rate at which the two products would rejoin if every collision of hard spheres 5 Å across did so, and at most kT/h. A barrier to rejoining, a change of spin or the need to line up makes the real rate lower, perhaps by powers of ten. It's the forward rate alone, in the high-pressure limit, so a small molecule at a reactor's pressure can be far slower, and a surface far faster. The rates aren't checked against measurements, and an error of 10 kJ/mol changes one 8-fold at 300 °C. The methods share their entropies, whose error can be tenfold too, and isn't in the spread.", "200 °C": {"log10_of_the_rate_per_s": {"ωB97M-V": -17.7, "PBE0-D3(BJ)": -17.9, "r²SCAN-D4": -19.8, "ωB97M(2)": -21.4}, "spread_across_methods_in_powers_of_ten": 3.7, "in_ωB97M-V": {"set_by": "the products' parting", "ΔH_kJ_per_mol": 350, "log10_of_the_prefactor_of_exp(−ΔH/RT)_per_s": 20.9}}, "300 °C": {"log10_of_the_rate_per_s": {"ωB97M-V": -10.9, "PBE0-D3(BJ)": -11.1, "r²SCAN-D4": -12.7, "ωB97M(2)": -14.0}, "spread_across_methods_in_powers_of_ten": 3.1, "in_ωB97M-V": {"set_by": "the products' parting", "ΔH_kJ_per_mol": 349, "log10_of_the_prefactor_of_exp(−ΔH/RT)_per_s": 20.9}}, "400 °C": {"log10_of_the_rate_per_s": {"ωB97M-V": -6.2, "PBE0-D3(BJ)": -6.3, "r²SCAN-D4": -7.7, "ωB97M(2)": -8.8}, "spread_across_methods_in_powers_of_ten": 2.6, "in_ωB97M-V": {"set_by": "the products' parting", "ΔH_kJ_per_mol": 348, "log10_of_the_prefactor_of_exp(−ΔH/RT)_per_s": 20.9}}}, "species": [{"species": "Ni(C5Me5)2", "name": "bis(pentamethylcyclopentadienyl)nickel", "formula": "C20H30Ni", "spin": "triplet", "⟨S²⟩_in_ωB97M-V": 2.011, "spins_tried": ["singlet", "triplet"], "electronic_energies_of_other_low_spins_over_this_one_kJ_per_mol": {"broken-symmetry singlet (a mixture of spins, with ⟨S²⟩ = 1.01 in ωB97M-V)": {"ωB97M-V": 40.8, "PBE0-D3(BJ)": 37.1, "r²SCAN-D4": 30.9, "ωB97M(2)": 20.2}}, "starts_relaxed": {"by the learned potential": 66, "by DFT, until clearly higher": 3}, "in_PBE0-D3(BJ)": {"bonds_to_the_centre": [{"ligand": "C5Me5", "count": 2, "binds": "by 5 of its 5 possible donor atoms", "distances_Å": {"Ni–C": [2.169, 2.169, 2.169, 2.17, 2.17]}, "sum_of_those_bonds'_orders": 0.85, "ligand's_intrinsic_charge_e": -0.56}], "angles_degrees": {"C5Me5–Ni–C5Me5": [180]}, "centre's_charge_e": {"intrinsic": 1.12, "Bader": 0.8}, "centre's_intrinsic_spin_population": 1.26, "dipole_moment_D": 0.0, "highest_filled_level_eV": -4.34, "orbital_gap_eV": 4.02, "zero_point_energy_kJ_per_mol": 1163.8, "entropy_at_298_K_J_per_mol_K": 707, "strongest_harmonic_infrared_bands_[cm⁻¹,km/mol]": [[397, 46], [1467, 50], [3033, 497], [3095, 129], [3125, 161]], "atoms_Å": "Ni 0.000 0.000 0.000; C 0.387 3.120 -0.877; C 0.967 1.933 -0.189; C 0.826 1.614 1.191; C 0.073 2.410 2.201; C 1.562 0.422 1.445; C 1.715 -0.248 2.767; C 2.158 0.004 0.221; C 3.044 -1.180 0.039; C 1.790 0.938 -0.788; C 2.223 0.902 -2.214; H -0.554 3.429 -0.420; H 0.191 2.917 -1.931; H 1.065 3.979 -0.834; H -0.773 2.932 1.750; H -0.319 1.777 2.999; H 0.708 3.167 2.670; H 0.840 -0.092 3.399; H 1.854 -1.325 2.657; H 2.582 0.136 3.314; H 2.965 -1.588 -0.970; H 2.793 -1.980 0.737; H 4.095 -0.924 0.203; H 1.476 1.349 -2.872; H 3.157 1.453 -2.364; H 2.394 -0.120 -2.555; C -0.087 -2.374 -2.238; C -0.832 -1.598 -1.208; C -0.957 -1.939 0.168; C -0.366 -3.135 0.832; C -1.778 -0.957 0.792; C -2.195 -0.945 2.222; C -2.160 -0.009 -0.199; C -3.049 1.168 0.012; C -1.576 -0.405 -1.435; C -1.745 0.285 -2.744; H 0.766 -2.899 -1.806; H -0.724 -3.127 -2.713; H 0.293 -1.727 -3.031; H -0.149 -2.944 1.884; H -1.044 -3.993 0.791; H 0.567 -3.438 0.354; H -2.360 0.071 2.584; H -1.442 -1.406 2.864; H -3.129 -1.497 2.373; H -4.101 0.912 -0.149; H -2.806 1.982 -0.673; H -2.964 1.558 1.028; H -2.615 -0.095 -3.289; H -0.875 0.144 -3.388; H -1.889 1.359 -2.616"}}, {"species": "Ni(C5Me5)", "name": "(pentamethylcyclopentadienyl)nickel", "formula": "C10H15Ni", "spin": "doublet", "⟨S²⟩_in_ωB97M-V": 0.755, "spins_tried": ["doublet", "quartet"], "electronic_energies_of_other_low_spins_over_this_one_kJ_per_mol": {"quartet": {"ωB97M-V": 33.8, "PBE0-D3(BJ)": 5.5, "r²SCAN-D4": -9.1, "ωB97M(2)": 35.3}}, "starts_relaxed": {"by the learned potential": 50, "by DFT, until clearly higher": 2}, "in_PBE0-D3(BJ)": {"bonds_to_the_centre": [{"ligand": "C5Me5", "count": 1, "binds": "by 5 of its 5 possible donor atoms", "distances_Å": {"Ni–C": [2.084, 2.088, 2.105, 2.11, 2.116]}, "sum_of_those_bonds'_orders": 0.94, "ligand's_intrinsic_charge_e": -0.8}], "centre's_charge_e": {"intrinsic": 0.8, "Bader": 0.5}, "centre's_intrinsic_spin_population": 0.85, "dipole_moment_D": 1.7, "highest_filled_level_eV": -4.4, "orbital_gap_eV": 2.48, "zero_point_energy_kJ_per_mol": 577.5, "entropy_at_298_K_J_per_mol_K": 480, "strongest_harmonic_infrared_bands_[cm⁻¹,km/mol]": [[1039, 40], [1465, 39], [3024, 265], [3090, 69], [3123, 100]], "atoms_Å": "Ni 0.000 0.000 0.000; C 2.826 -1.497 0.537; C 2.033 -0.241 0.390; C 1.874 0.503 -0.830; C 2.487 0.157 -2.145; C 1.146 1.687 -0.522; C 0.849 2.811 -1.457; C 0.865 1.679 0.889; C 0.220 2.793 1.645; C 1.445 0.505 1.461; C 1.543 0.186 2.914; H 2.765 -2.121 -0.356; H 2.482 -2.096 1.381; H 3.886 -1.280 0.705; H 2.529 -0.922 -2.301; H 1.927 0.587 -2.977; H 3.515 0.531 -2.217; H 0.765 2.467 -2.489; H -0.086 3.315 -1.203; H 1.638 3.571 -1.431; H -0.255 2.438 2.561; H -0.546 3.296 1.052; H 0.952 3.555 1.934; H 1.574 -0.891 3.090; H 2.450 0.611 3.357; H 0.695 0.584 3.473"}}, {"species": "C5Me5", "name": "pentamethylcyclopentadienyl radical", "formula": "C10H15", "smiles": "C[C]1C(C)=C(C)C(C)=C1C", "spin": "doublet", "⟨S²⟩_in_ωB97M-V": 0.767}], "notes_on_the_results": {"doubts": ["The methods disagree on the spin of Ni(C5Me5): the quartet is lower in r²SCAN-D4. Every value is for the doublet."]}, "run_times": ["search over shapes, conformers and spins, with the learned potential OrbMol-v2, 3 runs (25 to 51 atoms): 55 to 1,291 s each on 4 vCPUs (AMD EPYC).", "PBE0-D3(BJ) relaxations and vibrations, in the DFT code (51 atoms): 2,935 s on 32 vCPUs (AMD EPYC).", "single points in four functionals, with PBE0's charges and bond orders, in the DFT code, 2 runs (51 atoms): 534 to 1,213 s each on 32 vCPUs (AMD EPYC).", "PBE0-D3(BJ) relaxations and vibrations, in the DFT code (26 atoms): 842 s on 16 vCPUs (AMD EPYC).", "single points in four functionals, with PBE0's charges and bond orders, in the DFT code, 2 runs (26 atoms): 417 to 603 s each on 16 vCPUs (AMD EPYC).", "PBE0-D3(BJ) relaxations and vibrations, in the DFT code (25 atoms): 180 s on 8 vCPUs (AMD EPYC).", "single points in four functionals, with PBE0's charges and bond orders, in the DFT code (25 atoms): 133 s on 8 vCPUs (AMD EPYC).", "PBE0-D3(BJ) single points of the two unrelaxed fragments, in the DFT code (26 atoms): 103 s on 16 vCPUs (AMD EPYC)."]}